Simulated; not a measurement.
{"formula": "SrIrV2O8", "space_group": "P-3m1", "property": "magnetic ground state among collinear orders", "method": {"name": "r²SCAN", "program": "The DFT code, and the DFT code for spin–orbit coupling, in r²SCAN's locally collinear form", "known_error": "On oxides and halides that come out as metals without a U in our tests, it told rightly whether a magnet has a net moment or is an antiferromagnet in 25 of 44, and gave moments to 32 of 38 that have no magnetic order. Its competing phases and elements may have used any of our builds. Put on one zero, their energies agreed within 0.13 meV per atom in nine of ten, but about one magnetic run in fifty ended in another state."}, "notes": ["The moments are spins alone, and a site's is that within a sphere whose radius is about 0.4 of its atom's shortest bond. That holds only a third to three quarters of a 4d or 5d ion's spin.", "A label such as O2 counts that element's sites, in the structure's order.", "The values with spin–orbit coupling rest on a further run, with no atom moved and the spins started along c. All the others leave it out.", "Without a U, r²SCAN can turn an insulating oxide or halide with moments into a metal.", "The magnetic orders were compared without spin–orbit coupling, which is strong on Ir, and can change which is lowest.", "r²SCAN can give a metal moments that are too large, or that the real one lacks, and can choose the wrong order."], "caution": "Some of these results are doubtful; see the notes after them.", "values": {"magnetic_order": "antiferromagnetic", "kind_of_order_is_decided_in_this_method": false, "net_moment_μB_per_formula_unit": 0.0, "site_moments_μB": {"Ir": [0.42, -0.42], "O2": [0.06, -0.06]}, "with_spin_orbit": {"sizes_of_spin_moments_μB": {"Ir": 0.12}}, "without_it_on_the_same_k_points": {"sizes_of_spin_moments_μB": {"Ir": 0.43}}, "list_of_orders": [{"order": "the ground state's order (spins opposed in none of the Ir–Ir pairs at 5.51 Å and all at 6.73 Å)", "energy_meV_per_magnetic_atom": -2.2}, {"order": "parallel spins", "energy_meV_per_magnetic_atom": 0}, {"order": "parallel spins (0.4 μB on only half of the Ir)", "energy_meV_per_magnetic_atom": 18.5}, {"order": "spins opposed in 2/3 of the Ir–Ir pairs at 5.51 Å and all at 6.73 Å (0.3 μB on Ir)", "energy_meV_per_magnetic_atom": 34}]}, "structure": {"cell": {"a": 5.507, "c": 6.731}, "sites": [["Sr", "1a", 0, 0, 0], ["Ir", "1b", 0, 0, 0.5], ["V", "2d", "1/3", "2/3", 0.2427], ["O", "2d", "1/3", "2/3", 0.9987], ["O", "6i", 0.1602, 0.8398, 0.3194]], "relaxed_in": "r²SCAN", "starting_structure": "a calculated one from the Alexandria database"}, "ground_state": {"method": "r²SCAN", "program": "The DFT code, and the DFT code for spin–orbit coupling, in r²SCAN's locally collinear form", "energy_above_hull_meV_per_atom": 81}, "notes_on_the_results": {"notes": ["By their coarse meshes of k-points, the list's energies can be several meV off.", "The magnetic order is undecided, since the lowest states are too close to rank with confidence. One of them has a net moment of 1.0 μB per formula unit, and the values are for another. Spins are parallel out to 5.51 Å, and opposed in all of the Ir–Ir pairs at 6.73 Å and in all at 8.70 Å. The spins form alternating (001) layers, 6.7 Å apart.", "This is the lowest state found from 24 collinear starts. The list's distances and energies, per Ir, are from rougher runs with fewer k-points, on one structure close to the final one. With the two compared states relaxed and with the full k-points, this state lies 1.0 meV per Ir below parallel spins. The list leaves out further states, from +44 up.", "The starting structure's symmetry leaves electrons in a partly filled degenerate level, so strains that split it were tried too, and led to this state. Parallel spins weren't found with the same distortion, so the small difference between the two may hold more than a coupling of the spins.", "A distortion to a lower symmetry strains the crystal by up to 0.2% and shifts atoms by up to 0.02 Å, which is averaged out in the structure that is given.", "The ground state's Fermi level lies about 0.4 eV below a gap of about 1.6 eV, with 2 holes between them for every 24 atoms.", "The run with the coupling was started afresh, and also from larger moments. The starts ended within 0.1 meV per atom of each other, and the first is given. The spins' common axis was held where it started, and another may be lower in energy.", "With spin–orbit coupling, Ir's spin density can point many ways within each atom, and r²SCAN has no unique form for that. The run with it takes the locally collinear form, which follows the spin's direction at each point. The gap and Ir's spin can depend strongly on that choice, and on the code. The projected form, which is the DFT code's default and takes only the spin along one axis, tends to give narrower gaps, and the multicollinear form wider ones. None is known to be the most accurate.", "The integral of the spin density's size, whatever its direction, is 0.98 μB per formula unit with the coupling and 1.17 without it."]}}